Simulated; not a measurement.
{"formula": "PrNiC2", "space_group": "Amm2", "property": "Bader charges", "method": {"name": "r²SCAN, with Bader's analysis of the density", "program": "our DFT code", "known_error": "In our tests on ten compounds of lanthanides with 4f in the core, our DFT code's charge on the lanthanide was 0.03 to 0.08 e higher than VASP's, and no other element's differed by more."}, "notes": ["A Bader charge is not an oxidation state: in a salt it's usually smaller, and in an alloy it also counts how the atoms share the space.", "Our own script averages the atoms' charges, and gives any maximum of the density on a bond between two like atoms of a non-metal or metalloid to those atoms.", "Electrons between the atoms, as in an electride, count as an atom's unless the density has a maximum there.", "The remaining notes are on the crystal's structure and ground state.", "Pr is calculated as trivalent, with its 4f electrons held in the core, so their moment and levels are left out. Its PAW file is pslibrary's, regenerated with an added f projector that was set by agreement with VASP."], "values": {"mean_charges_e": {"Pr": 1.7, "Ni": 0.09, "C": -0.9}, "mean_basin_volumes_Å3": {"Pr": 18.7, "Ni": 13.2, "C": 11.1}}, "structure": {"cell": {"a": 3.919, "b": 4.517, "c": 6.108}, "sites": [["Pr", "2a", 0, 0, 0], ["Ni", "2b", 0.5, 0, 0.3881], ["C", "4e", 0.5, 0.1501, 0.6976]], "relaxed_in": "r²SCAN", "starting_structure": "a calculated one from the Materials Project"}, "ground_state": {"method": "r²SCAN", "program": "our DFT code", "energy_above_hull_meV_per_atom": 0, "magnetic_order_without_4f_moments": "none"}, "run_times": {"this_property": ["Our DFT code, r²SCAN single point with Bader charges (4 atoms, 4,032 k-points): 30 s on 4 vCPUs (AMD EPYC)."]}}